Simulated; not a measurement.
{"formula": "CoTiSe4", "space_group": "P2/m", "property": "one free layer's structure and bands, and the energy to peel it off the crystal", "method": {"name": "r²SCAN+rVV10", "program": "dft", "known_error": "In our tests its exfoliation energies lay within the wide scatter of measurements for three crystals and 35% under the one measurement for a fourth, and of gapless layers only graphene has been compared, whose work function it put 0.3 eV too low."}, "notes": ["The layer's values leave out spin–orbit coupling.", "The shortest contact between the crystal's layers is Se–Se.", "The layer was relaxed with about 14 Å of vacuum between its images, keeping its symmetry, and wasn't tested for distortions or unstable vibrations. Its cell is converged to about 0.3% by its stress, with any steps made between relaxations in fixed cells.", "The space group and the ground state are the bulk crystal's, as are the sizes of the errors in the later notes, though their warnings about the method hold for the layer too."], "structure": {"free_layer": {"layer_group_in_its_standard_setting": "p2/m11", "cell": {"a": 3.432, "b": 5.723, "gamma": 90.0}, "columns": ["element", "x", "y", "height_Å"], "atoms": [["Co", 0.0, 0.0, 0.0], ["Ti", 0.5, 0.5, 0.0], ["Se", 0.0, 0.3231, -1.556], ["Se", 0.5, 0.8556, -1.462], ["Se", 0.5, 0.1444, 1.462], ["Se", 0.0, 0.6769, 1.556]], "relaxed_in": "r²SCAN+rVV10"}, "bulk_crystal": {"cell": {"a": 5.747, "b": 3.451, "c": 6.17, "beta": 91.2}, "sites": [["Co", "1a", 0, 0, 0], ["Ti", "1e", 0.5, 0.5, 0], ["Se", "2m", 0.3187, 0, 0.7485], ["Se", "2n", 0.1498, 0.5, 0.2342]], "relaxed_in": "r²SCAN+rVV10", "starting_structure": "a calculated one from the Alexandria database"}}, "values": {"exfoliation_energy_meV_per_Å2": 20.9, "exfoliation_energy_meV_per_atom": 69, "layer_band_gap_eV": 0.0, "layer_states_at_fermi_level_per_eV_per_atom": 0.37, "layer_work_function_eV": 5.63, "layer_magnetic_order": "none", "layer_thickness_between_outermost_nuclei_Å": 3.11, "layer_strain_when_freed_percent": {"least": -0.6, "greatest": -0.4}, "layer_spacing_in_the_crystal_Å": 6.17, "shortest_contact_between_layers_Å": 3.72}, "ground_state": {"method": "r²SCAN+rVV10", "program": "dft", "energy_above_hull_meV_per_atom": 94, "magnetic_order": "none"}, "run_times": {"this_property": ["r²SCAN+rVV10 single point, 11 runs (6 atoms): from 16 s (160 k-points, spin-polarised, cell with vacuum) to 31 s (1,760 k-points) on 16 vCPUs (AMD EPYC), summing to 4.1 min.", "r²SCAN+rVV10 single point, 2 runs (6 atoms, 160 k-points, cell with vacuum): 23 s each on 4 vCPUs (AMD EPYC).", "r²SCAN+rVV10 relaxation in a fixed cell, 4 runs (6 atoms, 160 k-points, cell with vacuum, 4 steps): 11 to 13 s each on 16 vCPUs (AMD EPYC), summing to 47 s.", "r²SCAN+rVV10 single point with band energies (6 atoms, 160 k-points, bands at 195 k-points, cell with vacuum): 14 s on 16 vCPUs (AMD EPYC).", "Together these used 85 vCPU-minutes."]}}